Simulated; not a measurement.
{"material": "YIn₃ on AlN(0001)", "family": "contacts to nitride semiconductors", "design": {"semiconductor": "AlN", "face": "(0001)", "contact": "YIn3"}, "name": "YIn₃ on AlN(0001)", "semiconductor": "AlN", "semiconductor_face": "(0001)", "contact": "YIn3", "contact_structure": "relaxed from COD 1539399", "contact_space_group": "Pm-3m", "spin": "none, so any magnetic order is left out", "terminating_element": null, "segregated_element": null, "method": "Periodic cells of alternating semiconductor and contact, each with two interfaces and its own orientation of the contact, which takes the strain. The learned potential PET-MAD chose each cell's endings and arrangement. Our DFT code then relaxed all but the semiconductor's middle in r²SCAN (PAW, 480 eV). A barrier joins r²SCAN's Fermi level to the bulk's HSE06 band edges through the electrostatic potential in that middle, with spin–orbit coupling in the valence edge. It is the named face's, and the interface energy is the mean of that face's and the opposite one's. The interface energy is against the bulk semiconductor and the strained contact, whose strain energy is the learned potential's, at the chemical potentials given, which are in the middle of any range that is left free, and against the pure element for any added atoms. That with no reservoir has each cell at the potentials that favour it least, of those that the two crystals allow. A relaxation has settled once its forces are under 0.12 eV/Å and the next step promises under 0.03 eV, or once they are under 0.35 eV/Å and two steps have gained under 0.03 eV.", "check_against_measurements": {"summary": "This method failed its comparison with measurements on such contacts. Against published electron barriers of 13 contacts on GaN and AlN, it was 1.16 eV off (root mean square), though studies of n-type and p-type layers differ by more than that among themselves. Within one study, the difference between two contacts was 1.00 eV off, which is worse than the 0.42 eV of predicting none. AlGaN₂, BN, most compounds and interface energies are unchecked. That comparison came before the search was made to favour stoichiometric faces, and a rerun of most of its cases was still worse than predicting none. The calculated gaps of GaN and AlN are 3.15 and 5.61 eV, against a measured 3.43 (Liu et al., MRS Proceedings) and 6.02 (Physical Review B 82, 075208, 2010). So these values are this method's, and aren't known to be a real contact's.", "properties": {}}, "notes": ["with one cell, the barrier is that of the arrangement found, and another search could give a different one", "on this polar face the barrier is rough, as the potential's slope in the semiconductor's middle is followed in a straight line to the face", "every interface is clean and at 0 K; the search lets the outer 3 to 4 Å of each crystal mix, which for a reactive metal can take up most or all of the contact, as that may be only 11 Å thick", "the search is short and can miss the lowest arrangement, and the barriers have no image lowering or band bending", "the k-mesh is shifted to leave out the zone's centre, so states at a band's very edge aren't sampled; a negative barrier means that the Fermi level lies in the band, and its size is rough", "VASP supplied the band edges' small steps from the k-mesh to the true extrema, and the spin–orbit shift", "in choosing the cells, any more or less N than a stoichiometric face has was priced at whichever end of the semiconductor's range of chemical potentials favours it least", "the search could add or remove outer atoms, so the element that meets the contact needn't be the one that usually ends this face"], "electron_barrier_eV": 2.36, "hole_barrier_eV": 3.25, "hse06_band_gap_eV": 5.61, "interface_energy_J_per_m2": 1.64, "interface_energy_with_no_reservoir_J_per_m2": 2.16, "values_are": "means over the cells", "cells_without_a_result": 0, "barrier_standard_error_eV": 0.27, "barrier_standard_error_is": "from the 0.27 eV by which such a contact's cells usually scatter", "chemical_potentials_against_the_elements_eV": {"Al": -1.63, "N": -1.63, "Y": -1.08, "In": -0.36}, "cells": [{"contact_face": "(111)", "contact_strains_percent": [-4.8, -4.8], "area_angstrom2": 33.4, "formula": "Al36In18N36Y8", "electron_barrier_eV": 2.36, "hole_barrier_eV": 3.25, "interface_energy_J_per_m2": 1.64, "rough_electron_barrier_at_the_opposite_face_eV": 1.81, "k_mesh": [6, 6, 1], "largest_force_eV_per_angstrom": 0.087, "relaxation_settled": true, "thickest_mixed_layer_angstrom": 0.0, "contact_atoms": 26, "contact_atoms_over_3.6_angstrom_from_the_semiconductors": 19, "structure_from_the_learned_potential": {"lattice_angstrom": [[6.212, 0.0, 0.0], [-3.106, 5.38, 0.0], [-0.04, 1.834, 41.288]], "species": ["Y", "In", "In", "In", "In", "In", "In", "Y", "Y", "Y", "N", "N", "N", "N", "Al", "Al", "Al", "Al", "N", "N", "N", "N", "Al", "Al", "Al", "Al", "N", "N", "N", "N", "Al", "Al", "Al", "Al", "N", "N", "N", "N", "Al", "Al", "Al", "Al", "N", "N", "N", "N", "Al", "Al", "Al", "Al", "N", "N", "N", "N", "Al", "Al", "Al", "Al", "N", "N", "N", "N", "Al", "Al", "Al", "Al", "N", "N", "N", "N", "Al", "Al", "Al", "Al", "N", "N", "N", "N", "Al", "Al", "Al", "Al", "In", "In", "In", "Y", "Y", "In", "In", "In", "In", "In", "Y", "In", "In", "In", "Y", "In"], "cartesian_positions_angstrom": [[0.003, 3.578, -17.494], [1.527, 0.873, -17.2], [3.107, 3.614, -17.198], [4.689, 0.873, -17.196], [0.033, 5.345, -14.663], [1.509, 2.665, -14.661], [-1.552, 2.728, -14.662], [-3.107, 5.375, -12.857], [3.106, 1.787, -12.177], [-0.001, 3.58, -12.046], [-0.0, -0.002, -10.456], [4.646, 2.68, -10.356], [3.106, 0.009, -10.355], [1.565, 2.681, -10.355], [1.596, 4.505, -9.702], [-1.596, 4.504, -9.703], [-0.0, 1.743, -9.702], [3.105, 1.789, -9.532], [1.56, 4.486, -7.816], [0.0, 1.784, -7.815], [-1.56, 4.486, -7.816], [3.106, 1.792, -7.718], [6.212, -0.001, -7.165], [-0.0, 5.36, -7.16], [1.537, 2.698, -7.159], [-1.537, 2.698, -7.16], [-0.0, -0.001, -5.288], [-1.548, 2.692, -5.285], [3.106, -0.007, -5.285], [1.547, 2.692, -5.285], [1.553, 4.482, -4.664], [3.106, 1.792, -4.674], [-1.553, 4.482, -4.664], [-0.0, 1.792, -4.664], [1.553, 4.483, -2.781], [3.106, 1.793, -2.781], [-1.553, 4.483, -2.781], [0.0, 1.793, -2.781], [0.0, 0.0, -2.193], [-1.553, 2.69, -2.193], [3.106, 0.0, -2.193], [1.553, 2.69, -2.193], [0.0, 0.0, -0.294], [-1.553, 2.69, -0.294], [3.106, 0.0, -0.294], [1.553, 2.69, -0.294], [1.553, 4.483, 0.294], [3.106, 1.793, 0.294], [-1.553, 4.483, 0.294], [0.0, 1.793, 0.294], [1.553, 4.483, 2.193], [3.106, 1.793, 2.193], [-1.553, 4.483, 2.193], [0.0, 1.793, 2.193], [0.0, 0.0, 2.781], [-1.553, 2.69, 2.781], [3.106, 0.0, 2.781], [1.553, 2.69, 2.781], [-0.0, 0.0, 4.692], [-1.552, 2.69, 4.692], [3.106, 0.0, 4.69], [1.553, 2.69, 4.692], [1.552, 4.484, 5.259], [3.106, 1.793, 5.259], [-1.552, 4.484, 5.259], [0.0, 1.793, 5.261], [3.106, 1.794, 7.177], [-1.552, 4.484, 7.177], [1.552, 4.485, 7.177], [0.002, 1.794, 7.183], [3.106, 5.376, 7.733], [4.657, 2.692, 7.733], [1.557, 2.694, 7.733], [3.105, 0.002, 7.739], [1.556, 2.695, 9.664], [-1.553, 2.69, 9.663], [3.105, 5.374, 9.665], [3.102, 0.004, 9.665], [0.003, 1.792, 10.2], [1.543, 4.489, 10.26], [-1.551, 4.483, 10.26], [3.105, 1.791, 10.261], [4.601, 0.924, 12.871], [-0.041, 3.648, 12.87], [1.525, 0.928, 12.885], [3.068, 3.619, 13.217], [3.067, 0.034, 15.729], [1.491, 2.714, 15.74], [4.638, 2.713, 15.742], [6.171, 0.056, 15.74], [3.065, 1.835, 18.487], [-1.598, 4.518, 18.489], [-0.038, 1.828, 18.46], [1.512, 4.519, 18.495], [-0.038, 3.61, 21.186], [4.628, 0.94, 21.188], [3.07, 3.621, 21.277], [1.504, 0.938, 21.192]]}, "structure_relaxed_in_r2scan": {"lattice_angstrom": [[6.212, 0.0, 0.0], [-3.106, 5.38, 0.0], [-0.044, 1.834, 41.421]], "species": ["Y", "In", "In", "In", "In", "In", "In", "Y", "Y", "Y", "N", "N", "N", "N", "Al", "Al", "Al", "Al", "N", "N", "N", "N", "Al", "Al", "Al", "Al", "N", "N", "N", "N", "Al", "Al", "Al", "Al", "N", "N", "N", "N", "Al", "Al", "Al", "Al", "N", "N", "N", "N", "Al", "Al", "Al", "Al", "N", "N", "N", "N", "Al", "Al", "Al", "Al", "N", "N", "N", "N", "Al", "Al", "Al", "Al", "N", "N", "N", "N", "Al", "Al", "Al", "Al", "N", "N", "N", "N", "Al", "Al", "Al", "Al", "In", "In", "In", "Y", "Y", "In", "In", "In", "In", "In", "Y", "In", "In", "In", "Y", "In"], "cartesian_positions_angstrom": [[-0.002, 3.586, -17.513], [1.52, 0.878, -17.265], [3.104, 3.623, -17.262], [4.689, 0.878, -17.246], [-0.006, 5.364, -14.672], [1.532, 2.689, -14.669], [-1.554, 2.712, -14.672], [-3.106, 5.378, -12.785], [3.092, 1.798, -12.221], [0.002, 3.582, -12.096], [0.001, -0.001, -10.379], [4.648, 2.684, -10.295], [3.105, 0.012, -10.294], [1.564, 2.683, -10.289], [1.587, 4.502, -9.695], [-1.586, 4.502, -9.694], [0.0, 1.754, -9.695], [3.107, 1.793, -9.545], [1.559, 4.486, -7.777], [-0.0, 1.786, -7.777], [-1.558, 4.486, -7.777], [3.106, 1.793, -7.702], [6.212, -0.0, -7.17], [0.0, 5.364, -7.17], [1.54, 2.697, -7.17], [-1.54, 2.697, -7.17], [-0.0, -0.0, -5.271], [-1.549, 2.692, -5.271], [3.106, -0.005, -5.271], [1.549, 2.692, -5.271], [1.553, 4.483, -4.677], [3.106, 1.793, -4.686], [-1.553, 4.483, -4.677], [0.0, 1.793, -4.677], [1.553, 4.483, -2.781], [3.106, 1.793, -2.781], [-1.553, 4.483, -2.781], [0.0, 1.793, -2.781], [0.0, 0.0, -2.193], [-1.553, 2.69, -2.193], [3.106, 0.0, -2.193], [1.553, 2.69, -2.193], [0.0, 0.0, -0.294], [-1.553, 2.69, -0.294], [3.106, 0.0, -0.294], [1.553, 2.69, -0.294], [1.553, 4.483, 0.294], [3.106, 1.793, 0.294], [-1.553, 4.483, 0.294], [0.0, 1.793, 0.294], [1.553, 4.483, 2.193], [3.106, 1.793, 2.193], [-1.553, 4.483, 2.193], [0.0, 1.793, 2.193], [0.0, 0.0, 2.781], [-1.553, 2.69, 2.781], [3.106, 0.0, 2.781], [1.553, 2.69, 2.781], [0.0, -0.001, 4.679], [-1.552, 2.689, 4.679], [3.106, -0.0, 4.676], [1.554, 2.69, 4.679], [1.552, 4.484, 5.274], [3.107, 1.791, 5.273], [-1.55, 4.484, 5.273], [0.001, 1.792, 5.271], [3.108, 1.79, 7.171], [-1.549, 4.483, 7.171], [1.551, 4.484, 7.172], [0.003, 1.791, 7.169], [3.107, 5.375, 7.757], [4.66, 2.69, 7.754], [1.557, 2.69, 7.757], [3.106, 0.0, 7.783], [1.555, 2.689, 9.659], [-1.546, 2.686, 9.653], [3.107, 5.376, 9.658], [3.104, 0.002, 9.693], [0.004, 1.789, 10.222], [1.556, 4.48, 10.316], [-1.558, 4.473, 10.313], [3.111, 1.805, 10.313], [4.598, 0.944, 12.927], [-0.058, 3.642, 12.924], [1.49, 0.949, 12.951], [3.052, 3.633, 13.24], [3.059, 0.042, 15.789], [1.5, 2.728, 15.824], [4.628, 2.722, 15.798], [6.165, 0.048, 15.825], [3.058, 1.838, 18.544], [-1.603, 4.525, 18.545], [-0.049, 1.837, 18.554], [1.501, 4.528, 18.552], [-0.043, 3.626, 21.269], [4.616, 0.938, 21.27], [3.064, 3.626, 21.296], [1.499, 0.943, 21.29]]}}], "notes_on_the_results": {"notes": ["the search could add or remove atoms at the chemical potentials given, as if from a reservoir, and the interface energy includes what that gained; had the two crystals been their only source, with pure elements left over, the same cells would give 2.16 J/m², or less if those elements reacted in turn"]}, "run_times": ["structure search with the learned potential PET-MAD (98 atoms): 439 s on 16 vCPUs (AMD EPYC).", "r²SCAN relaxation in our DFT code (98 atoms): 160 s on 16 vCPUs (AMD EPYC).", "r²SCAN single point in our DFT code (98 atoms): 406 s on 16 vCPUs (Intel Xeon)."]}